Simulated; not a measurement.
{"formula": "CeTm3S6", "space_group": "P2_1/m", "property": "electric field gradients and quadrupole couplings", "method": {"name": "r²SCAN", "program": "our DFT code", "known_error": "In our tests on 74 crystals, none a known magnet or with a U, 83 quadrupole couplings lay typically 10% from the measured ones, but small ones can be far off, and in four salts with nearly degenerate d orbitals Fe's Mössbauer splittings were mostly 1.6 to 3 times too large."}, "notes": ["The gradients are for atoms at rest. Vzz is the tensor's principal value of largest size. A coupling is the size of eQVzz/h, for the isotope's tabulated quadrupole moment Q (Stone, IAEA, INDC(NDS)-0833, 2021). A site's number counts its element's sites in the structure's order.", "Spin–orbit coupling is left out, which can move the gradients at and beside Ce. In our tests it moved some heavy elements' by next to nothing, and Bi's in Bi₂Se₃ by over half.", "The gradients are those of the magnetic state, whose order, uneven filling of the orbitals or slight distortion can give a site a gradient or an asymmetry that the structure's symmetry forbids. Where it makes a site's atoms differ, the largest is given. An NQR line leaves out the hyperfine field of that order, which would split it.", "Any hyperfine field from the 4f moments of Tm is left out.", "The remaining notes are on the crystal's structure and ground state.", "Tm is calculated as trivalent, with its 4f electrons held in the core, so their moment and levels are left out. Its PAW file is pslibrary's, regenerated with an added f projector that was set by agreement with VASP.", "r²SCAN leaves the 4f electron of trivalent Ce at the Fermi level, which can make an insulator a metal. A partly filled 4f shell has several states in r²SCAN, and a calculation can end in one that is up to 0.1 eV per atom above the lowest. Tm's empty 4f level may really lie below the conduction band, and narrow the gap.", "Beside the open 4f shell of trivalent Ce, Eu or Yb, the gap in r²SCAN usually opens at the 4f levels, and was 4 to 8 times too narrow in our tests on five oxides.", "r²SCAN can choose the wrong magnetic order, or give one to a crystal that really has none."], "caution": "Some of these results are doubtful; see the notes after them.", "values": {"sites": {"Ce": {"Vzz_1e21_V_per_m2": null}, "Tm1": {"Vzz_1e21_V_per_m2": null}, "Tm2": {"Vzz_1e21_V_per_m2": null}, "Tm3": {"Vzz_1e21_V_per_m2": null}, "S1": {"Vzz_1e21_V_per_m2": -2.83, "asymmetry": 0.05, "Vzz_axis": "towards a neighbouring Ce", "isotope": "33S", "quadrupole_coupling_size_MHz": 4.75, "highest_NQR_line_MHz": 2.37}, "S2": {"Vzz_1e21_V_per_m2": -0.69, "asymmetry": 0.7, "Vzz_axis": "along b", "isotope": "33S", "quadrupole_coupling_size_MHz": 1.16, "highest_NQR_line_MHz": 0.626}, "S3": {"Vzz_1e21_V_per_m2": 1.0, "asymmetry": 0.27, "Vzz_axis": "at 85° to its shortest bond (to Tm)", "isotope": "33S", "quadrupole_coupling_size_MHz": 1.68, "highest_NQR_line_MHz": 0.849}, "S4": {"Vzz_1e21_V_per_m2": -2.04, "asymmetry": 0.37, "Vzz_axis": "along c (towards a neighbouring Tm)", "isotope": "33S", "quadrupole_coupling_size_MHz": 3.42, "highest_NQR_line_MHz": 1.75}, "S5": {"Vzz_1e21_V_per_m2": -1.42, "asymmetry": 0.81, "Vzz_axis": "along b", "isotope": "33S", "quadrupole_coupling_size_MHz": 2.38, "highest_NQR_line_MHz": 1.32}, "S6": {"Vzz_1e21_V_per_m2": -3.23, "asymmetry": 0.11, "Vzz_axis": "towards a neighbouring Tm", "isotope": "33S", "quadrupole_coupling_size_MHz": 5.43, "highest_NQR_line_MHz": 2.72}}}, "structure": {"cell": {"a": 10.968, "b": 3.95, "c": 11.221, "beta": 108.91}, "sites": [["Ce", "2e", 0.0502, 0.25, 0.1955], ["Tm", "2e", 0.1612, 0.25, 0.5875], ["Tm", "2e", 0.4436, 0.25, 0.3335], ["Tm", "2e", 0.6787, 0.25, 0.001], ["S", "2e", 0.1208, 0.25, 0.9636], ["S", "2e", 0.3931, 0.25, 0.5572], ["S", "2e", 0.478, 0.25, 0.1116], ["S", "2e", 0.7307, 0.25, 0.7704], ["S", "2e", 0.8018, 0.25, 0.2511], ["S", "2e", 0.9181, 0.25, 0.5914]], "relaxed_in": "r²SCAN", "starting_structure": "a calculated one from the Materials Project"}, "ground_state": {"method": "r²SCAN", "program": "our DFT code", "energy_above_hull_meV_per_atom": 0, "magnetic_order_without_the_4f_moments_of_Tm": "antiferromagnetic", "kind_of_order_is_decided_in_this_method": false}, "notes_on_the_results": {"notes": ["In 10²¹ V/m², Vzz comes out as −3.6 (asymmetry 0.56) at Ce. That isn't given as a value, since the f shell may be partly filled, and this calculation can't be relied on for which of its orbitals are filled.", "In 10²¹ V/m², Vzz comes out as +5.68 (asymmetry 0.28) at Tm1, +6.49 (asymmetry 0.71) at Tm2 and −8.01 (asymmetry 0.23) at Tm3. That isn't given as a value, since the 4f electrons are frozen as a round shell, which leaves out their own gradient.", "By Löwdin's projections, S1's p orbital along the axis of Vzz holds 1.61 electrons, and the two across it 1.57 each on average; S4's p orbital along the axis of Vzz holds 1.63 electrons, and the two across it 1.58 each on average; S6's p orbital along the axis of Vzz holds 1.64 electrons, and the two across it 1.57 each on average. These counts move charge from anions to cations, so they compare only between sites with like neighbours, and to about 0.03 electron. In our tests an imbalance of under 0.2 electron followed the gradient poorly.", "Where the asymmetry is near 1, Vzz's sign and axis say little.", "The remaining notes are on the crystal's structure and ground state.", "One compound that might be among its lowest competing phases, CeTmS₃ (from the Materials Project, space group Pnma, with 60 atoms in its primitive cell), went uncalculated, so the energy above the hull may be too low.", "The magnetic order is undecided, since the states that were compared may fill their orbitals differently."]}, "run_times": {"this_property": ["Our DFT code, r²SCAN single point with electric field gradients, with its SCF unconverged, 2 runs (40 atoms, 48 k-points, spin-polarised): 11 to 26 min each on 16 vCPUs (AMD EPYC).", "Our DFT code, r²SCAN single point with electric field gradients (40 atoms, 48 k-points, spin-polarised): 15 min on 32 vCPUs (AMD EPYC).", "Our DFT code, r²SCAN single point, with its SCF unconverged (40 atoms, 48 k-points, spin-polarised): 12 min on 16 vCPUs (AMD EPYC).", "Our DFT code, r²SCAN single point (40 atoms, 48 k-points, spin-polarised): 26 min on 32 vCPUs (AMD EPYC).", "Together these used 35 vCPU-hours."]}}